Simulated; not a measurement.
{"formula": "Na3Sc3TeS8", "space_group": "R-3m", "property": "spin–orbit splittings at the band edges", "method": {"name": "r²SCAN with spin–orbit coupling", "program": "dft", "known_error": "In our tests on 11 semiconductors with no atom heavier than tellurium, r²SCAN's split-off energies were typically 5% under the measured ones (in Carrier and Wei, arXiv:cond-mat/0403409), while its gaps are usually too narrow, and its spin splittings have had only one test against measurement (Sakano et al., arXiv:1205.3005)."}, "notes": ["The bands, and so the gap, were made self-consistent with spin–orbit coupling, with no atom moved.", "The crystal has an inversion, which with time reversal keeps every level twofold, so no band's spins are split.", "Coordinates of k are in the reciprocal axes of the conventional cell.", "The remaining notes are on the crystal's structure and ground state.", "The gap in r²SCAN is typically 20 to 30% too narrow, by our tests."], "values": {"r²SCAN_gap_without_the_coupling_eV": 1.89, "r²SCAN_gap_with_the_coupling_eV": 1.89, "valence_top_at": "near k = (0.25, 0.38, 1)", "conduction_bottom_at": "Γ", "valence_spin_splitting_meV": 0, "valence_spin_splitting_coefficient_α_eV_Å": 0, "conduction_spin_splitting_meV": 0, "conduction_spin_splitting_coefficient_α_eV_Å": 0}, "structure": {"cell": {"a": 7.55, "c": 19.838}, "sites": [["Na", "9d", 0.5, 0, 0.5], ["Sc", "9e", 0.5, 0, 0], ["Te", "3a", 0, 0, 0], ["S", "6c", 0, 0, 0.2613], ["S", "18h", 0.1639, 0.8361, 0.5939]], "relaxed_in": "r²SCAN", "starting_structure": "a calculated one from the Alexandria database"}, "ground_state": {"method": "r²SCAN", "program": "dft", "energy_above_hull_meV_per_atom": 13, "magnetic_order": "none"}, "notes_on_the_results": {"notes": ["Without the coupling, neither edge is a threefold level that lies clear of the other bands, so no split-off energy is given."]}, "run_times": {"this_property": ["r²SCAN+SOC single point with band energies (15 atoms, 3×3×3 k-mesh, with a search for the band edges over many further k-points): 7 s on 16 vCPUs (AMD EPYC)."]}}